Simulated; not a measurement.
{"formula": "Y2MgRh5Si2", "space_group": "P4/mbm", "property": "plasma frequency and Fermi velocity", "method": {"name": "r²SCAN", "program": "The DFT code and BoltzTraP2 26.3.1", "known_error": "In our tests on 28 metals, its plasma frequencies missed the measured ones by 13% in the median and were mostly too high, most of all in the magnets Fe and FeSn, at 1.7 and 2.6 times the measured."}, "notes": ["BoltzTraP2 interpolated the bands from 450 irreducible k-points. The sums over the Fermi surface are at 300 K, without spin–orbit coupling. The plasma frequency is Drude's, unscreened. All electrons are taken to have one mean free path λ, which isn't calculated. Correlations that make electrons heavier are left out."], "structure": {"cell": {"a": 9.835, "c": 3.406}, "sites": [["Y", "4g", 0.1747, 0.6747, 0], ["Mg", "2a", 0, 0, 0], ["Rh", "2c", 0, 0.5, 0.5], ["Rh", "8j", 0.0693, 0.2176, 0.5], ["Si", "4g", 0.376, 0.876, 0]], "relaxed_in": "r²SCAN", "starting_structure": "a calculated one from the Alexandria database"}, "values": {"plasma_frequency_eV": 3.44, "rms_fermi_velocity_1e5_m_per_s": 5.85, "resistivity_times_mean_free_path_1e-16_ohm_m2": 25.1, "lowest_plasma_frequency_eV": 1.77, "highest_plasma_frequency_eV": 5.41, "resistivity_times_mean_free_path_along_best_axis_1e-16_ohm_m2": 10.7, "resistivity_times_mean_free_path_along_worst_axis_1e-16_ohm_m2": 76.9}, "ground_state": {"method": "r²SCAN", "program": "dft", "energy_above_hull_meV_per_atom": 2, "magnetic_order": "none"}, "notes_on_the_results": {"notes": ["The plasma frequency is 1.77 eV in the ab plane and 5.41 along c, with a root mean square of 3.44. On their own k-mesh, these sums have 0.22 states per eV and atom at the Fermi level.", "The resistivity times λ is 76.9 × 10⁻¹⁶ Ω m² in the ab plane and 10.7 along c, with a harmonic mean of 25.1."]}, "run_times": {"this_property": ["r²SCAN single point with band energies, 7 runs (20 atoms, 144 k-points): from 10 s (bands at 84 k-points) to 81 s (bands at 320 k-points) on 16 vCPUs, summing to 5.0 min.", "BoltzTraP2, band interpolation and Boltzmann transport, 4 runs (20 atoms): from 4 s (10 bands, 36 irreducible k-points) to 6 s (11 bands, 450 irreducible k-points) on 4 vCPUs (Intel Xeon), summing to 18 s.", "Together these used 81 vCPU-minutes."]}}